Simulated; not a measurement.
{"formula": "SrIrGa", "space_group": "P-6m2", "property": "Bader charges", "method": {"name": "r²SCAN, with Bader's analysis of the density", "program": "our DFT code", "known_error": "In our tests on over 100 crystals, our DFT code's and VASP's mean charges of an element differed by 0.01 e in the median, and by about 0.3 e at most, in perchlorates, where our DFT code's match a calculation with all the electrons."}, "notes": ["A Bader charge is not an oxidation state: in a salt it's usually smaller, and in an alloy it also counts how the atoms share the space.", "Our own script averages the atoms' charges, and gives any maximum of the density on a bond between two like atoms of a non-metal or metalloid to those atoms.", "Electrons between the atoms, as in an electride, count as an atom's unless the density has a maximum there.", "The values leave out spin–orbit coupling."], "values": {"mean_charges_e": {"Sr": 1.4, "Ir": -1.51, "Ga": 0.12}, "mean_basin_volumes_Å3": {"Sr": 19.3, "Ir": 32.0, "Ga": 19.7}}, "structure": {"cell": {"a": 4.221, "c": 4.604}, "sites": [["Sr", "1a", 0, 0, 0], ["Ir", "1d", "1/3", "2/3", 0.5], ["Ga", "1f", "2/3", "1/3", 0.5]], "relaxed_in": "r²SCAN", "starting_structure": "a calculated one from the Alexandria database"}, "ground_state": {"method": "r²SCAN", "program": "our DFT code", "energy_above_hull_meV_per_atom": 58, "magnetic_order": "none"}, "notes_on_the_results": {"notes": ["The remaining notes are on the crystal's structure and ground state.", "The crystal lies 58 meV per atom above another structure of this formula, one from OQMD in space group P4/nmm."]}, "run_times": {"this_property": ["Our DFT code, r²SCAN single point with Bader charges (3 atoms, 3,840 k-points): 25 s on 4 vCPUs (Intel Xeon)."]}}